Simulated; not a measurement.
{"reaction": "[ReO₃(OH)(H₂O)] + Cl⁻ + H⁺ ⇌ [ReO₃Cl(H₂O)₂]", "what": "Exchange of hydroxide, oxide or water for Cl⁻, and a proton, to give Re(VII) with 1 × chloride, at a net charge of 0", "ligand": {"name": "chloride", "as_a_neutral_molecule": "HCl", "SMILES_without_its_movable_protons,_and_with_its_donors_numbered": "[Cl-:1]"}, "about": "An equilibrium in water at 25 °C and infinite dilution, of the sort that decides what wet etches, cleans and polishes dissolve and keep in solution. A complex here has one central atom, and is given in its lowest form found, with whatever number of bound waters that has. Ions and ligands are crossed to fill series, so many of these species would really precipitate, polymerise or react further, or form too slowly to be seen, and none of that is considered.", "series": ["Exchange of hydroxide, oxide or water for Cl⁻, and a proton, to give M(VII) with 1 × chloride, at a net charge of 0", "Exchange of hydroxide, oxide or water for L, with a charge of −1, and a proton, to give Re(VII) with 1 × L, at a net charge of 0", "Exchange of hydroxide, oxide or water for Cl⁻, and a proton, to give Re(VII) with n × chloride, at a net charge of 0", "Exchange of hydroxide, oxide or water for Cl⁻, and a proton, to give Re(VII) with 1 × chloride, at a net charge of q"], "method": {"solvent": "There are two models of the water, both inside a continuum. The fuller one gives each solute 12 explicit outer waters, beyond any that are bound to its centre. The other has no outer waters. The continuum has no hydrogen bonds, and hydrates small or highly charged ions too weakly, so without outer waters a reaction that neutralises charge is often too favourable by many powers of ten.", "structures": "The learned potential OrbMol-v2, with a cheap continuum and corrections from DFT, searched the number of bound waters, the donors, the protons' places, the shape and the conformation. The lowest forms were then relaxed in B3LYP-D4 by PySCF, in C-PCM water with SMD's radii, with def2-SVP on H to F, def2-TZVP on heavier atoms (less the main groups' f functions), and diffuse functions on N, chalcogens and halogens. They were ranked by their free energy in ωB97M-V, the main method, less 8 kJ/mol for each bound water, which is our estimate of its gain from outer waters. The lowest was given outer waters, as were any close second and any likely form with one or two more bound waters, which may last only among outer ones. The lowest of those was then taken, by that method and the potential's vibrations, or by DFT's own where those were in doubt. It's used in every method. The model with no outer waters uses the form from which that cluster was begun, which needn't be its own lowest. Except under its clusters, a species is described below as it is with no outer waters.", "outer_waters": "The learned potential searched about 250 arrangements of the outer waters on that form, and B3LYP-D4 relaxed the whole of the likeliest cluster in which the solute keeps its protons and ligands. Its vibrations are from one-sided differences of DFT's forces, less the potential's estimate of their anharmonic error. A solute X has the chemical potential of X(H₂O)₁₂, less that of (H₂O)₁₂ at a twelfth of the liquid's concentration. One minimum so stands for the liquid's many arrangements. Bound waters may come off as it relaxes, which leaves more than 12 outer ones, and those further ones are subtracted at water's own chemical potential. The solute's conformation isn't searched again among the waters, so it may keep an inner hydrogen bond that they would really open. A free ligand, or an ion with only water's ligands, usually has the mean of two or three independent searches. Any CCSD(T) value with outer waters is ωB97M-V's, plus what CCSD(T) changes in the reaction without them, in which each proton is for this counted as H₃O⁺ less H₂O. There is none if a species has another form among the waters.", "free_energies": "All methods share the terms for nuclear motion: a rigid rotor with B3LYP-D4's unscaled harmonic vibrations, from differences of its forces, with Grimme's free-rotor entropy for modes under about 100 cm⁻¹. Small imaginary wavenumbers, which waters' nearly free turns often give, count as real. The terms include the spin's multiplicity and the symmetry number, which for a complex and its clusters is that of its donors on the nearest ideal polyhedron, halved if it's chiral and its ligand isn't. A linear complex has the whole molecule's, if that is larger. Other forms, conformers and orbital degeneracy aren't counted. Solutes are at 1 mol/L, and water is the pure liquid.", "stand_ins": "So it searched again, with a closed-shell element standing in for the centre, for the outer waters of [ReO₃(OH)(H₂O)], and for the outer waters of [ReO₃Cl(H₂O)₂]. DFT relaxed both results with the real element, and the second was taken if it was clearly lower or a new form.", "energies": "Final energies are single points by PySCF, in the def2-TZVPD basis with density fitting, in SMD's continuum of water at 25 °C, with SMD18's radii for Br and I and at least 2 Å for each metal. Elements past Kr have def2's scalar-relativistic core potentials, and there is no other relativity, no spin–orbit coupling and no counterpoise correction. The second continuum is C-PCM, with 1.2 times the van der Waals radii (1.32 Å for H, and at least 2.4 Å for metals) and no surface tensions. The values in a vacuum are on the same structures. There most ions with two or more negative charges don't bind their last electrons, which only the basis holds in. CCSD(T) is a composite estimate of its basis limit in a vacuum, with ωB97M-V's solvation energy added: Hartree–Fock in quadruple zeta, MP2's correlation extrapolated from triple and quadruple zeta (both by PySCF), and Psi4's DLPNO-CCSD(T) less its local MP2 in triple zeta, with its normal cut-offs, but for a tight one on pairs and looser ones on triples. The bases are jun-cc-pV(n+d)Z for H, B to F and Al to Cl, cc-pwCVnZ for the d block, and aug-cc-pwCVnZ less its highest diffuse shell for the heavier p block, with core potentials from Cu on. The d block's outer cores and the heavier p block's d shells are correlated, and other cores are frozen. On 14 small reactions of ours, the local approximation was 0.014 eV (0.6% of their mean size) from canonical CCSD(T) on average, and at most 0.04 eV (3%), and bound every complex a little too weakly. The local approximation can err more for a metal's oxo ions than for other species. On seven such reactions it was within 0.04 eV of canonical CCSD(T) for four, and off by 1.0, 2.2 and 2.3 powers of ten for the rest, the last being for HMnO₄'s pKa with no outer waters, which it puts at −2.0 against the canonical −4.3 (about 50% off).", "water": "With outer waters, a water molecule's chemical potential is the step from (H₂O)₁₂ to (H₂O)₁₃, by the means of about 16 searches of each. Without them, it's that of one molecule in the continuum, at 55.34 mol/L.", "protons": "With outer waters, the proton's chemical potential is calculated, as the step from (H₂O)₁₂ to H⁺(H₂O)₁₂. Without them it isn't calculated: its hydration free energy is −1112.5 kJ/mol, which Tissandier and colleagues derived from measurements (as given by Kelly, Cramer and Truhlar, J. Phys. Chem. B 111, 408).", "properties": "Charges, spins and Wiberg's bond orders are of ωB97M-V's orbitals in SMD, in intrinsic atomic orbitals that are built on the free atoms' Hartree–Fock orbitals. The frontier levels are that calculation's too, where the lowest empty one is often a diffuse state, and the dipole is about the centre of mass.", "tests": "Of 464 species that were searched again with twice the starts, 13 came out over 14 kJ/mol lower with outer waters, which is 2.5 powers of ten in a constant, and 13 as much higher. The largest fall was 25 kJ/mol. Of 925 searches of outer waters on ions that had several, 1 ended over 25 kJ/mol above their middle one, or the lower of two. Such a stray is left out, but wouldn't be noticed in a complex with a ligand, which nearly always has only one. In 189 reactions with no outer waters, ωB97M-V/def2-QZVPPD was 2.9 kJ/mol from the main method on average (4.2% of their free energies' mean size). In 189 reactions with no outer waters, ωB97M-V by Psi4 was 0.9 kJ/mol from the main method on average (1.3% of their free energies' mean size).", "runs": "The runs below include those on rival forms, whose warnings needn't apply to the forms that are used."}, "results": [{"model": "with 12 outer waters", "equation": "[ReO₃(OH)(H₂O)] + Cl⁻ + H⁺ ⇌ [ReO₃Cl(H₂O)₂]", "known_error": "We found too few measured constants of this sort to check it. As a rough guide, this is the check of our binding constants. Against 553 binding constants that were measured, or follow from measured constants, ωB97M-V's values with 12 outer waters were 2.5 powers of ten off on average (50% of their mean size), with a mean error of +1.8.", "scatter": "Independent searches of one solute's outer waters scatter by about 6 kJ/mol, which here is a standard deviation of about 1.4 in the value.", "log₁₀ K of exchange": {"ωB97M-V": -3.0, "PBE0-D3(BJ)": -5.7, "r²SCAN-D4": -5.2}}, {"model": "with no outer waters", "equation": "[ReO₃(OH)(H₂O)] + Cl⁻ + H⁺ ⇌ [ReO₃Cl(H₂O)₂]", "known_error": "We found too few measured constants of this sort to check it. As a rough guide, this is the check of our binding constants. Against 553 binding constants that were measured, or follow from measured constants, ωB97M-V's values with no outer waters were 9.3 powers of ten off on average (185% of their mean size), with a mean error of +9.3.", "log₁₀ K of exchange": {"ωB97M-V": -1.0, "PBE0-D3(BJ)": 2.2, "r²SCAN-D4": 2.2, "LC-ωPBE-D3(BJ)": 2.0}, "in_another_continuum": {"ωB97M-V in C-PCM": -3.4}}], "free_energy's_parts_kJ_per_mol": {"ωB97M-V energy in a vacuum": -1420.5, "ωB97M-V SMD solvation": 236.6, "the protons' cited hydration": 1112.5, "B3LYP-D4 nuclear motion, with spin and symmetry": 76.8, "total with no outer waters": 5.5, "ωB97M-V change to the model with outer waters": 11.5, "total with 12 outer waters": 16.9}, "species": [{"species": "[ReO₃(OH)(H₂O)]", "spin": "singlet", "coordination_number": 5, "shape": "distorted trigonal bipyramidal", "opposite_each_other": ["H₂O and O"], "bonds_to_the_centre": [{"donor": "O", "B3LYP-D4_lengths_Å": [1.709, 1.717, 1.718], "ωB97M-V_bond_orders": [1.6, 1.51, 1.51]}, {"donor": "OH", "B3LYP-D4_lengths_Å": [1.892], "ωB97M-V_bond_orders": [0.75]}, {"donor": "H₂O", "B3LYP-D4_lengths_Å": [2.414], "ωB97M-V_bond_orders": [0.16]}], "ωB97M-V_charges_e": {"Re": 2.25, "O, on average": -0.67, "OH": -0.37, "H₂O": 0.12}, "most_positive_proton": {"on": "O", "ωB97M-V_charge_e": 0.437, "B3LYP-D4_bond_length_Å": 0.975}, "ωB97M-V_levels_eV": {"highest filled": -11.343, "lowest empty": -0.526}, "ωB97M-V_dipole_D": 5.49, "ωB97M-V_SMD_solvation_energy_kJ_per_mol": -92.4, "CCSD_T1_diagnostic": 0.0234, "B3LYP-D4_zero_point_energy_kJ_per_mol": 125.7, "symmetry_number": 1, "searched": {"relaxations by the learned potential": 264, "constitutions ranked by DFT": 8, "forms that DFT began to relax": 6}, "other_forms": [{"form": "[ReO₃(OH)]", "spin": "singlet", "shape": "tetrahedral", "donors": {"O": 3, "OH": 1}, "free_energy_above_it_with_no_outer_waters_kJ_per_mol": {"ωB97M-V": -11.8, "PBE0-D3(BJ)": -14.0, "r²SCAN-D4": -6.9, "LC-ωPBE-D3(BJ)": -14.7}}], "its_clusters_with_outer_waters": [{"hydrogen_bonds_given_to_the_outer_waters": 3, "hydrogen_bonds_taken_from_them": 2, "ωB97M-V_charge_on_them_e": 0.22, "B3LYP-D4_bonds_to_the_centre_Å": {"O": [1.72, 1.72, 1.723], "OH": [1.855], "H₂O": [2.38]}, "ωB97M-V_chemical_potential_less_that_with_no_outer_waters_kJ_per_mol": 5.4}, {"hydrogen_bonds_given_to_the_outer_waters": 3, "hydrogen_bonds_taken_from_them": 4, "ωB97M-V_charge_on_them_e": 0.15, "B3LYP-D4_bonds_to_the_centre_Å": {"O": [1.713, 1.728, 1.729], "OH": [1.846], "H₂O": [2.384]}, "ωB97M-V_chemical_potential_less_that_with_no_outer_waters_kJ_per_mol": 5.3}]}, {"species": "Cl⁻", "spin": "singlet", "ωB97M-V_most_negative_donor's_charge_e": -1.0, "ωB97M-V_levels_eV": {"highest filled": -8.9, "lowest empty": 2.17}, "ωB97M-V_dipole_D": 0.0, "ωB97M-V_SMD_solvation_energy_kJ_per_mol": -269.7, "CCSD_T1_diagnostic": 0.0066, "B3LYP-D4_zero_point_energy_kJ_per_mol": 0.0, "symmetry_number": 1, "its_clusters_with_outer_waters": [{"hydrogen_bonds_given_to_the_outer_waters": 0, "hydrogen_bonds_taken_from_them": 4, "ωB97M-V_charge_on_them_e": -0.25, "ωB97M-V_chemical_potential_less_that_with_no_outer_waters_kJ_per_mol": -32.2}, {"hydrogen_bonds_given_to_the_outer_waters": 0, "hydrogen_bonds_taken_from_them": 4, "ωB97M-V_charge_on_them_e": -0.27, "ωB97M-V_chemical_potential_less_that_with_no_outer_waters_kJ_per_mol": -30.5}, {"hydrogen_bonds_given_to_the_outer_waters": 0, "hydrogen_bonds_taken_from_them": 4, "ωB97M-V_charge_on_them_e": -0.26, "ωB97M-V_chemical_potential_less_that_with_no_outer_waters_kJ_per_mol": -31.9}]}, {"species": "[ReO₃Cl(H₂O)₂]", "spin": "singlet", "coordination_number": 6, "shape": "distorted octahedral", "opposite_each_other": ["Cl and O", "H₂O and O", "H₂O and O"], "bonds_to_the_centre": [{"donor": "Cl", "B3LYP-D4_lengths_Å": [2.447], "ωB97M-V_bond_orders": [0.5]}, {"donor": "O", "B3LYP-D4_lengths_Å": [1.71, 1.71, 1.722], "ωB97M-V_bond_orders": [1.6, 1.6, 1.5]}, {"donor": "H₂O", "B3LYP-D4_lengths_Å": [2.287, 2.293], "ωB97M-V_bond_orders": [0.22, 0.22]}], "ωB97M-V_charges_e": {"Re": 2.1, "Cl": -0.54, "O, on average": -0.62, "H₂O, on average": 0.15}, "most_positive_proton": {"on": "O", "ωB97M-V_charge_e": 0.444, "B3LYP-D4_bond_length_Å": 0.973}, "ωB97M-V_levels_eV": {"highest filled": -10.888, "lowest empty": -0.815}, "ωB97M-V_dipole_D": 11.67, "ωB97M-V_SMD_solvation_energy_kJ_per_mol": -125.4, "CCSD_T1_diagnostic": 0.0221, "B3LYP-D4_zero_point_energy_kJ_per_mol": 160.3, "symmetry_number": 1, "searched": {"relaxations by the learned potential": 132, "constitutions ranked by DFT": 5, "forms that DFT began to relax": 6}, "other_forms": [{"form": "[ReO₃Cl(H₂O)]", "spin": "singlet", "shape": "trigonal bipyramidal", "donors": {"Cl": 1, "O": 3, "H₂O": 1}, "free_energy_above_it_with_no_outer_waters_kJ_per_mol": {"ωB97M-V": 2.0, "PBE0-D3(BJ)": -0.6, "r²SCAN-D4": 6.7, "LC-ωPBE-D3(BJ)": 2.1}}, {"form": "[ReO₃Cl]", "spin": "singlet", "shape": "tetrahedral", "donors": {"Cl": 1, "O": 3}, "free_energy_above_it_with_no_outer_waters_kJ_per_mol": {"ωB97M-V": -2.1, "PBE0-D3(BJ)": -6.1, "r²SCAN-D4": 7.9, "LC-ωPBE-D3(BJ)": -3.4}}], "B3LYP-D4_harmonic_wavenumbers_cm⁻¹": "136 144 166 176 190 201 203 204 292 298 330 363 367 369 463 498 668 687 916 935 1003 1574 1580 3721 3724 3797 3798", "B3LYP-D4_atoms_Å": "Re 0.000 0.000 0.000; Cl -0.729 -1.582 -1.718; O -1.397 0.973 -0.160; O 1.139 0.749 -1.032; O 0.575 0.336 1.588; O 1.467 -1.739 0.231; O -1.279 -1.493 1.181; H 1.280 -2.567 -0.246; H 1.656 -1.989 1.152; H -0.866 -1.797 2.009; H -1.597 -2.292 0.725", "forms_compared_with_outer_waters": {"about": "Each is from its own search, and as DFT left it. Their free energies are by ωB97M-V and the learned potential's vibrations, and are unsure by about 10 kJ/mol. ", "forms": [{"form": "[ReO₃Cl(H₂O)₂]", "spin": "singlet", "shape": "octahedral", "donors": {"Cl": 1, "O": 3, "H₂O": 2}, "free_energy_kJ_per_mol": 0}, {"form": "[ReO₃Cl(H₂O)]", "spin": "singlet", "shape": "trigonal bipyramidal", "donors": {"Cl": 1, "O": 3, "H₂O": 1}, "free_energy_kJ_per_mol": 43}]}, "its_clusters_with_outer_waters": [{"hydrogen_bonds_given_to_the_outer_waters": 4, "hydrogen_bonds_taken_from_them": 3, "ωB97M-V_charge_on_them_e": 0.26, "B3LYP-D4_bonds_to_the_centre_Å": {"Cl": [2.476], "O": [1.715, 1.715, 1.732], "H₂O": [2.206, 2.234]}, "ωB97M-V_chemical_potential_less_that_with_no_outer_waters_kJ_per_mol": -7.7}], "the_first_cluster's_B3LYP-D4_atoms_Å": "Re 0.000 0.000 0.000; Cl -0.548 -1.000 -2.198; O -1.399 0.988 -0.077; O 1.225 0.963 -0.716; O 0.417 0.014 1.681; O 1.353 -1.741 -0.091; O -1.323 -1.682 0.640; H 1.003 -2.613 -0.461; H 1.771 -1.967 0.795; H -0.883 -2.254 1.349; H -1.694 -2.311 -0.033; O 0.356 -5.493 1.326; H 0.139 -4.703 1.879; H 1.169 -5.857 1.706; O -0.203 -3.106 2.537; H 0.688 -2.720 2.670; H -0.749 -2.895 3.338; O -1.919 -2.357 4.497; H -2.432 -1.757 3.897; H -2.544 -3.049 4.762; O 2.452 -2.306 2.248; H 2.992 -3.111 2.215; H 3.099 -1.550 2.317; O -3.087 -0.644 2.694; H -2.578 0.163 2.941; H -2.629 -0.971 1.895; O 5.505 -1.000 -0.128; H 4.820 -1.258 -0.798; H 6.012 -1.809 0.040; O 4.147 -0.240 2.125; H 4.683 -0.493 1.328; H 4.792 -0.121 2.838; O 3.496 -1.522 -1.891; H 2.743 -1.425 -1.272; H 3.364 -2.433 -2.242; O 0.537 -4.070 -0.987; H 0.555 -4.657 -0.188; H -0.417 -3.969 -1.191; O -1.384 1.473 3.321; H -1.115 1.441 4.252; H -0.651 1.043 2.836; O 2.703 -4.069 -2.737; H 1.919 -4.155 -2.146; H 3.270 -4.821 -2.512; O -2.232 -3.586 -1.070; H -2.812 -4.258 -0.678; H -2.685 -3.291 -1.876"}], "run_times": ["a search by a learned potential (OrbMol-v2, with a cheap continuum), with single points by B3LYP-D4 in C-PCM water in PySCF, 2 runs (3 to 12 atoms): 18 to 115 s each on 8 vCPUs (AMD EPYC).", "relaxation of the likeliest forms by B3LYP-D4 in C-PCM water, in PySCF, 2 runs (3 to 9 atoms): 17 to 202 s each on 4 vCPUs (AMD EPYC).", "a search by a learned potential (OrbMol-v2, with a cheap continuum), with single points and forces by B3LYP-D4 in C-PCM water in PySCF, 2 runs (11 to 12 atoms): 92 to 137 s each on 8 vCPUs (AMD EPYC, Intel Xeon).", "vibrations by B3LYP-D4 in C-PCM water, in PySCF, 6 runs (3 to 11 atoms): 5 to 321 s each on 4 vCPUs (AMD EPYC, Intel Xeon).", "def2-TZVPD single points in PySCF, in four functionals in SMD water, and in ωB97M-V also in C-PCM and a vacuum, 10 runs (1 to 11 atoms): 9 to 317 s each on 4 vCPUs (AMD EPYC, Intel Xeon).", "a search of outer waters by a learned potential (OrbMol-v2, with a cheap continuum), 9 runs (37 to 47 atoms): 361 to 978 s each on 32 vCPUs (AMD EPYC, Intel Xeon).", "relaxation with outer waters by B3LYP-D4 in C-PCM water, in PySCF, 15 runs (37 to 47 atoms): 310 to 1,214 s each on 16 vCPUs (AMD EPYC, Intel Xeon).", "a search of outer waters by a learned potential (OrbMol-v2, with a cheap continuum), with a closed-shell stand-in for the centre, 6 runs (41 to 47 atoms): 410 to 1,340 s each on 32 vCPUs (AMD EPYC, Intel Xeon).", "def2-TZVPD single points in PySCF, in three functionals in SMD water, 4 runs (41 to 47 atoms): 745 to 1,213 s each on 16 vCPUs (AMD EPYC, Intel Xeon).", "vibrations with outer waters by B3LYP-D4 in C-PCM water, in PySCF, 7 runs (37 to 47 atoms): 642 to 2,561 s each on 32 vCPUs (AMD EPYC, Intel Xeon).", "single point by B3LYP-D4 in C-PCM water, in PySCF (1 atoms): 11 s on 4 vCPUs (AMD EPYC).", "def2-TZVPD single points in PySCF, in three functionals in SMD water, 3 runs (37 atoms): 535 to 639 s each on 8 vCPUs (AMD EPYC, Intel Xeon).", "relaxation of the likeliest forms by B3LYP-D4 in C-PCM water, in PySCF (11 atoms): 238 s on 8 vCPUs (AMD EPYC)."]}